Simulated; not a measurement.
{"material": "amorphous Si₇₅K₂₅ oxide", "nominal_atomic_percent": {"K": 9.52, "O": 61.9, "Si": 28.57}, "how_its_cells_were_made": "The learned potential PET-MAD-S 1.6 cooled 6 melts of about 101 atoms (starting temperature 4100 to 4300 K) at 90 to 95 K/ps, with its pressure corrected to DFT's, to 45% of their starting temperature, and then to 300 K in a few ps. VASP, in r²SCAN+rVV10 without spin, then relaxed each glass's atoms and volume at 0 K. Springs kept the hot anions from pairing. So fast a quench leaves more disorder than a real glass has, and the composition may really crystallise or unmix.", "cell": "Number 3 of 6. One cell's values scatter about the glass's.", "atoms_in_the_cell": {"K": 10, "O": 63, "Si": 29}, "structure": {"method": "A learned potential's quench, last relaxed in r²SCAN+rVV10 by our DFT code.", "cubic_cell_side_angstrom": 11.852, "positions_angstrom": {"K": [[4.9, 8.56, 2.55], [8.48, 2.38, 5.07], [9.8, 2.43, 9.11], [9.91, 9.69, 10.64], [4.96, 7.96, 7.67], [8.88, 9.88, 7.04], [0.22, 4.69, 3.75], [0.4, 0.42, 5.12], [4.22, 11.09, 9.05], [4.43, 2.08, 2.86]], "O": [[4.08, 3.62, 10.09], [10.01, 7.83, 5.66], [8.26, 5.37, 1.27], [6.78, 7.49, 10.06], [10.49, 4.35, 11.38], [3.29, 5.81, 0.59], [2.5, 4.33, 2.74], [5.01, 2.24, 8.0], [9.41, 6.64, 3.18], [6.02, 4.77, 8.82], [2.7, 2.06, 6.72], [10.08, 9.24, 3.38], [6.16, 10.28, 7.15], [6.65, 4.09, 2.95], [4.81, 5.41, 4.21], [4.99, 5.31, 6.77], [7.09, 2.19, 9.74], [8.8, 8.18, 1.41], [7.19, 3.0, 0.52], [1.19, 6.42, 8.85], [0.3, 2.34, 11.13], [4.78, 0.48, 6.13], [8.76, 5.81, 10.04], [7.12, 0.92, 7.35], [7.52, 9.85, 3.12], [0.52, 1.46, 8.66], [11.22, 6.85, 10.7], [11.76, 5.95, 6.6], [10.18, 11.65, 8.67], [11.84, 7.32, 4.27], [2.64, 4.53, 5.71], [1.31, 4.03, 7.84], [10.47, 1.28, 3.56], [7.11, 5.04, 5.48], [2.8, 9.23, 8.1], [6.68, 7.29, 1.01], [0.64, 8.5, 6.63], [0.39, 8.85, 9.26], [2.7, 1.42, 10.44], [3.25, 3.07, 0.63], [9.65, 1.33, 0.95], [1.93, 7.63, 11.05], [5.73, 5.42, 11.28], [7.48, 6.36, 7.68], [7.36, 3.48, 7.36], [0.45, 2.91, 5.56], [7.55, 0.53, 2.49], [0.58, 11.6, 10.29], [9.06, 8.16, 8.84], [11.42, 3.04, 1.7], [7.09, 11.71, 4.98], [5.13, 1.58, 11.4], [6.96, 6.69, 3.33], [1.13, 4.61, 0.35], [8.98, 3.21, 2.55], [9.13, 10.69, 1.21], [4.6, 7.85, 11.51], [4.76, 3.04, 5.45], [3.78, 6.14, 9.77], [10.92, 4.92, 8.89], [5.19, 11.21, 3.09], [7.49, 0.47, 11.68], [0.7, 10.86, 7.65]], "Si": [[8.44, 0.3, 1.15], [6.27, 11.65, 6.42], [1.68, 3.34, 6.4], [11.59, 7.4, 5.92], [10.32, 5.55, 10.29], [8.03, 6.82, 2.02], [3.77, 2.45, 11.11], [6.62, 5.03, 7.2], [4.29, 1.95, 6.57], [8.06, 7.0, 9.1], [1.09, 1.31, 10.2], [11.76, 3.59, 0.23], [10.2, 2.13, 2.29], [11.74, 11.74, 8.74], [2.55, 4.49, 1.2], [8.88, 9.51, 2.3], [6.64, 2.26, 8.16], [4.23, 4.62, 5.51], [6.73, 1.87, 11.3], [4.93, 4.98, 9.92], [6.71, 11.28, 3.43], [1.26, 9.33, 7.91], [6.44, 5.34, 4.04], [3.34, 6.85, 11.2], [0.72, 7.45, 10.0], [7.77, 3.92, 1.76], [10.24, 7.73, 4.0], [6.06, 7.02, 11.44], [0.38, 5.31, 8.02]]}}, "density": {"method": "The volume that VASP's r²SCAN+rVV10 gave after the learned potential's quench.", "known_error": "It was 4% from the measured density (root mean square) in 45 oxide glasses and dense films.", "g_per_cm3": 2.21}, "thermal_conductivity": {"method": "Calculated by the harmonic theory of Allen and Feldman, in r²SCAN+rVV10 without spin, by our plane-wave PAW DFT code. That relaxed the cell's atoms again at its volume, to 0.003 eV/Å, and found its force constants by perturbation theory, at 500 eV and Γ. They were interpolated to 4×4×4 wavevectors, with the long-ranged forces of the Born charges. A mode's diffusivity sums its couplings to the others by the heat flux, and we gave that sum's delta function a Gaussian's standard deviation of 1.4 meV, which is four spacings of the lower half of the modes. The modes have Bose–Einstein statistics, and the structure is frozen at every temperature. Anharmonicity, the long free paths of sound waves, any electrons' heat and a film's interfaces are left out.", "known_error": "It usually reads low, and it failed its check on films. For about 55 bulk oxide glasses at room temperature, it gave a median 0.8 of the measured value, and 0.65 to 1.1 for eight in ten. About a quarter of those were measured as diffusivities, which we multiplied by our own heat capacities. For 19 oxide and nitride films the median was 0.8 too, but that range was 0.5 to 1.6, and it predicted the changes between one laboratory's films no better than assuming none. In–Zn and In–Ga–Zn oxides read 0.45 to 0.75, and no oxide of Hf or Zr could be checked. Other temperatures are nearly unchecked, and the cold values can be much lower still, as Si₃N₄'s was at 100 K.", "at_300_k_w_per_m_k": 0.619, "along_x_y_and_z_at_300_k_w_per_m_k": [0.61, 0.558, 0.689], "by_temperature_w_per_m_k": {"100 K": 0.334, "150 K": 0.444, "200 K": 0.521, "250 K": 0.576, "300 K": 0.619, "400 K": 0.678, "500 K": 0.716, "600 K": 0.741}}, "dielectric_response": {"method": "Perturbation theory in r²SCAN+rVV10 by our DFT code, on a shifted 2×2×2 mesh, with the ions' part from the harmonic modes at Γ. One soft mode can dominate that part in a cell.", "known_error": "These weren't themselves checked against measurements. In 356 oxide cells both constants were a median 2% above those of a method in VASP, whose static constant erred by about 25% against measured oxides. That one was 1.6 to 1.8 times too high for five of nine films with much La or Zr, and only 0.4 to 0.6 of the four highest measured constants, those of Nb₂O₅, SrTa₂O₆, LaLuO₃ and a bismuth borate.", "electronic_dielectric_constant": 2.13, "static_dielectric_constant": 5.01, "mean_born_charges_e": {"K": 1.16, "O": -1.57, "Si": 3.01}}, "run_times": ["r²SCAN+rVV10 relaxation, perturbation theory with a field and Allen–Feldman sums in our DFT code (102 atoms): 493 s on 16 vCPUs (AMD EPYC)."]}